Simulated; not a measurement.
{"formula": "Cs3AgCu2Cl8", "space_group": "C2/m", "property": "magnetic ordering temperature, exchange couplings and magnons", "method": {"name": "r²SCAN+U+rVV10 (U = 3 eV on Cu) fit to collinear orders' energies, with a classical Monte Carlo", "program": "The DFT code and UppASD 6.0.2", "known_error": "Our tests had too few crystals with such spins to give its error."}, "notes": ["These values belong to the calculated collinear order, which may well not be the real one, and another order would have others.", "The couplings are from the energies of collinear orders, with the relaxed crystal held. 19 runs were made, in cells of up to 28 atoms. The k-meshes have 24 to 48 points.", "The Curie–Weiss temperature is much rougher than an ordering temperature, and can have the wrong sign where couplings compete.", "With the same couplings, quantum spins S would have mean-field and Curie–Weiss temperatures (S + 1)/S times as large as these classical ones.", "With a U the couplings and magnons may still be too strong. Classical spins order too low, which can hide that in the temperature.", "The remaining notes are on the crystal's structure and ground state.", "In our tests on five chlorides and bromides, the gap in r²SCAN with a U was up to 1.5 eV too narrow.", "r²SCAN+U+rVV10 can choose the wrong magnetic order, or give one to a crystal that really has none.", "Where Cu is beyond divalent, the gap and the moments can be false: r²SCAN with a U gave both to LaCuO₃, whose films are paramagnetic metals (Wang et al., arXiv:2504.07369, 2025).", "With a U, an order of the d orbitals can distort a crystal far more than it really does."], "caution": "Some of these results are doubtful; see the notes after them.", "values": {"neel_temperature_K": null}, "structure": {"cell": {"a": 12.308, "b": 7.167, "c": 9.374, "beta": 95.69}, "sites": [["Cs", "2a", 0, 0, 0], ["Cs", "4i", 0.3476, 0, 0.637], ["Ag", "2c", 0, 0, 0.5], ["Cu", "4i", 0.3179, 0, 0.2151], ["Cl", "4i", 0.168, 0, 0.3294], ["Cl", "4i", 0.3504, 0, 0.9921], ["Cl", "8j", 0.0947, 0.2386, 0.6848]], "relaxed_in": "r²SCAN+U+rVV10 (U = 3 eV on Cu)", "starting_structure": "a calculated one from the Alexandria database"}, "ground_state": {"method": "r²SCAN+U+rVV10", "program": "dft", "energy_above_hull_meV_per_atom": 42, "magnetic_order": "antiferromagnetic"}, "notes_on_the_results": {"notes": ["The fit is too poor for any of the figures below to be given as a value. Such a misfit comes from couplings of more than two spins, from orbitals that are filled differently in different orders, or from longer couplings than could be fitted.", "They are fitted to E = −Σ J e·e over pairs of unit vectors, so a positive J favours parallel spins. There are 7 couplings, out to 8.4 Å, which take in those of longer bonds. Of the couplings, 3 are too small to tell from none, and taken as none. The fit misses the energies by 1.7 meV per spin, where those energies span 24 meV per spin. The spins are Cu 1.0 μB, by the orders' net moments.", "The chief couplings in meV, each with the first atom's number of such neighbours and how their spins lie: Cu–Cu −16.2 (1 at 6.62 Å, opposed), −2.4 (2 at 6.78 Å, opposed), −1.4 (4 at 7.12 Å, parallel), −2.1 (2 at 7.17 Å, parallel).", "All of one atom's couplings add up to: Cu +11.4 meV. In such a sum each counts as positive where it favours this order. In the model, parallel spins lie 21 meV per spin above this order, with the structure held.", "Cooled in UppASD, the model ends in a spiral or canted state, 4.5 meV per spin below this order. That gain is 44.4% of the cooled state's energy. In that state the Cu–Cu pairs at 7.12 Å that are parallel in this order have a mean cosine of −0.05, and the Cu–Cu pairs at 7.17 Å that are parallel in this order have a mean cosine of −0.99.", "In a classical Monte Carlo (UppASD) the cooled state orders at 2.6 K, against 79 K in mean field. That state isn't the collinear order that was calculated. In two directions or three the order has next to no stiffness against a slow twist, since its couplings are weak there, or cancel. The Monte Carlo's figure then rests on what little holds the order together, and on the shape of the sample that was simulated, so it isn't given as a value. Whether and where the real crystal orders would also depend on quantum fluctuations and on the anisotropy, which is left out. The Curie–Weiss temperature is −118 K for these classical spins.", "The remaining notes are on the crystal's structure and ground state.", "The crystal's relaxation began in space group P-3m1 with 14 atoms in the primitive cell, and didn't keep that symmetry."]}, "run_times": {"this_property": ["r²SCAN+U+rVV10 single point, 19 runs (spin-polarised): from 7 s (14 atoms, 48 k-points) to 80 s (28 atoms, 24 k-points) on 16 vCPUs, summing to 11 min.", "UppASD, classical Heisenberg Monte Carlo temperature scan with the model's ground state (2 spins and 9 couplings per cell, supercells of some thousands of spins): 50 s on 16 vCPUs (AMD EPYC).", "Together these used 3.2 vCPU-hours."]}}